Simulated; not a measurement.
{"formula": "Ti5Ga3Al", "space_group": "P6_3/mcm", "property": "magnetic moments under pressure", "method": {"name": "r²SCAN, from cells of slightly less and more volume with the shape and atoms relaxed, at 0 K", "program": "dft", "known_error": "In our tests of r²SCAN on three strongly magnetic metals, the net moment's fall with pressure was within 12% of the measured one in two of them, but three times too small in YFe₂, and in 29 crystals whose d ln m/d ln V was 1 or more, another meta-GGA found no magnetic order in half, and typically differed by a factor of two in the rest."}, "notes": ["The remaining notes are on the crystal's structure and ground state.", "r²SCAN can give a metal moments that are too large, or that the real one lacks, and can choose the wrong order."], "caution": "Some of these results are doubtful; see the notes after them.", "structure": {"cell": {"a": 7.812, "c": 5.422}, "sites": [["Ti", "4d", "1/3", "2/3", 0], ["Ti", "6g", 0.2991, 0, 0.25], ["Ga", "6g", 0.6323, 0, 0.25], ["Al", "2b", 0, 0, 0]], "relaxed_in": "r²SCAN", "starting_structure": "a calculated one from the Alexandria database"}, "values": {"log_moment_slope_with_log_volume": 4.79, "hydrostatic_bulk_modulus_GPa": 118}, "ground_state": {"method": "r²SCAN", "program": "dft", "energy_above_hull_meV_per_atom": 43, "magnetic_order": "antiferromagnetic", "kind_of_order_is_decided_in_this_method": false}, "notes_on_the_results": {"notes": ["With 2% less and more volume (steps of 0.02 in ln V), and the shape and atoms relaxed, in the same magnetic order, the pressure changes by +2.48 and −2.26 GPa, which is a bulk modulus of 118 GPa. Each 1% of volume changes a by 0.31% and c by 0.38%.", "The integral of the spin density's size, which is 0.20 μB per atom, changes by −8.74% when squeezed and by +10.41% when stretched, so d ln m/d ln V is 4.79.", "Its elastic constants didn't settle whether the structure is mechanically stable, and these results are for it with its symmetry kept.", "The remaining notes are on the crystal's structure and ground state.", "The magnetic order is undecided, since the lowest states are too close to rank with confidence."]}, "run_times": {"this_property": ["r²SCAN relaxation in a fixed cell, 5 runs (18 atoms, 441 k-points, spin-polarised): from 42 s (1 step) to 96 s (4 steps) on 16 vCPUs, summing to 5.0 min."]}}